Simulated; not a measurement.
{"formula": "Zr4CoCuP2", "space_group": "Pm", "property": "plasma frequency and Fermi velocity", "method": {"name": "r²SCAN", "program": "The DFT code and BoltzTraP2 26.3.1", "known_error": "In our tests on 28 metals, its plasma frequencies missed the measured ones by 13% in the median and were mostly too high, most of all in the magnets Fe and FeSn, at 1.7 and 2.6 times the measured."}, "notes": ["BoltzTraP2 interpolated the bands from 608 irreducible k-points. The sums over the Fermi surface are at 300 K, without spin–orbit coupling. The plasma frequency is Drude's, unscreened. All electrons are taken to have one mean free path λ, which isn't calculated. Correlations that make electrons heavier are left out.", "These are the figures of the magnetic order that is given, and can change much with that order.", "The remaining notes are on the crystal's structure and ground state.", "r²SCAN puts the magnetic metals Cr, Fe and Co too low in energy beside many of their compounds, so one that has been made can seem unstable, most of all where that element is among its competing phases.", "A non-collinear magnetic order, of which none was calculated, may be lower.", "r²SCAN can give a metal moments that are too large, or that the real one lacks, and can choose the wrong order."], "values": {"plasma_frequency_eV": 1.75, "rms_fermi_velocity_1e5_m_per_s": 1.93, "resistivity_times_mean_free_path_1e-16_ohm_m2": 33.7, "lowest_plasma_frequency_eV": 1.29, "highest_plasma_frequency_eV": 2.03, "resistivity_times_mean_free_path_along_best_axis_1e-16_ohm_m2": 26.1, "resistivity_times_mean_free_path_along_worst_axis_1e-16_ohm_m2": 56.1}, "structure": {"cell": {"a": 5.256, "b": 3.642, "c": 7.508, "beta": 109.84}, "sites": [["Zr", "1a", 0, 0, 0], ["Zr", "1a", 0.4937, 0, 0.4873], ["Zr", "1b", 0.0596, 0.5, 0.6303], ["Zr", "1b", 0.5681, 0.5, 0.1451], ["Co", "1a", 0.9216, 0, 0.3623], ["Cu", "1b", 0.6392, 0.5, 0.7786], ["P", "1a", 0.4215, 0, 0.8572], ["P", "1b", 0.1376, 0.5, 0.2777]], "relaxed_in": "r²SCAN", "starting_structure": "a calculated one from the Open Quantum Materials Database"}, "ground_state": {"method": "r²SCAN", "program": "dft", "energy_above_hull_meV_per_atom": 8, "magnetic_order": "antiferromagnetic"}, "notes_on_the_results": {"notes": ["The plasma frequency is 2.03 eV along b, 1.85 along a and 1.29 normal to the ab plane, with a root mean square of 1.75. On their own k-mesh, these sums have 0.53 states per eV and atom at the Fermi level.", "The resistivity times λ is 26.1 × 10⁻¹⁶ Ω m² along b, 30.5 along a and 56.1 normal to the ab plane, with a harmonic mean of 33.7."]}, "run_times": {"this_property": ["r²SCAN single point with band energies, 6 runs (16 atoms, 384 k-points, spin-polarised): from 88 s (bands at 93 k-points) to 3.3 min (bands at 320 k-points) on 16 vCPUs (AMD EPYC), summing to 14 min.", "BoltzTraP2, band interpolation and Boltzmann transport, 3 runs (16 atoms, 18 bands): from 5 s (93 irreducible k-points) to 8 s (608 irreducible k-points) on 4 vCPUs (AMD EPYC), summing to 18 s.", "Together these used 3.9 vCPU-hours."]}}